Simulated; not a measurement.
{"formula": "LiMn4N4", "space_group": "I4/m", "property": "magnetic ground state among collinear orders", "method": {"name": "r²SCAN", "program": "dft", "known_error": "On metals of V to Ni other than oxides and halides in our tests, it told rightly whether a magnet has a net moment or is an antiferromagnet in 82 of 96, made strong magnets' net moments 14% too large on average, and gave moments to 13 of 22 that have no magnetic order. Its competing phases and elements may have used any of our builds. Put on one zero, their energies agreed within 0.13 meV per atom in nine of ten, but about one magnetic run in fifty ended in another state."}, "notes": ["The moments are spins alone, and a site's is that within a sphere whose radius is about 0.4 of its atom's shortest bond.", "Plain r²SCAN's moments in the antiferromagnetic metals that we tested were about right where the measured ones are large, but 1 to 2 μB too high where those are about 2 μB or less. Plain r²SCAN also gives moments, small or large, to many metals that have no magnetic order."], "caution": "Some of these results are doubtful; see the notes after them.", "values": {"magnetic_order": "antiferromagnetic", "kind_of_order_is_decided_in_this_method": true, "net_moment_μB_per_formula_unit": 0.0, "site_moments_μB": {"Mn": [2.71, -2.71], "N": [0.09, -0.09]}, "list_of_orders": [{"order": "the ground state's order (spins opposed in all of the Mn–Mn pairs at 2.75 Å, all at 2.77 Å, none at 3.31 Å and none at 3.92 Å)", "energy_meV_per_magnetic_atom": -239}, {"order": "spins opposed in all of the Mn–Mn pairs at 2.75 Å, none at 2.77 Å, none at 3.31 Å and all at 3.92 Å", "energy_meV_per_magnetic_atom": -165}, {"order": "spins opposed in half of the Mn–Mn pairs at 2.75 Å, half at 2.77 Å, none at 3.31 Å and half at 3.92 Å", "energy_meV_per_magnetic_atom": -139}, {"order": "spins opposed in half of the Mn–Mn pairs at 2.75 Å, half at 2.77 Å, all at 3.31 Å and half at 3.92 Å", "energy_meV_per_magnetic_atom": -131}, {"order": "parallel spins", "energy_meV_per_magnetic_atom": 0}]}, "structure": {"cell": {"a": 7.919, "c": 2.993}, "sites": [["Li", "2a", 0, 0, 0], ["Mn", "8h", 0.173, 0.3704, 0], ["N", "8h", 0.2596, 0.5986, 0]], "relaxed_in": "r²SCAN", "starting_structure": "a calculated one, made by putting other elements into a structure from the Materials Project or the Crystallography Open Database and relaxing it with the learned potential PET-OMat"}, "ground_state": {"method": "r²SCAN", "program": "dft", "energy_above_hull_meV_per_atom": 90}, "notes_on_the_results": {"notes": ["By their coarse meshes of k-points, the list's energies can be several meV off.", "Spins are opposed in all of the Mn–Mn pairs at 2.71 Å and in all at 2.85 Å. The spins form alternating (001) layers, 1.5 Å apart. The pairs that N bridges at over 140° are Mn–N–Mn at 3.94 Å (175°), all parallel.", "This is the lowest state found from 16 collinear starts. The list's distances and energies, per Mn, are from rougher runs with fewer k-points, on the structure relaxed from parallel spins. With the two compared states relaxed and with the full k-points, this state lies 284 meV per Mn below parallel spins. The list leaves out further states, from −115 up.", "Without a U, r²SCAN may turn an insulating nitride with moments into a metal: in our tests HSE06 opened a gap of over 0.3 eV in 12 of 40 such metals."]}}